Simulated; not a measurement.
{"formula": "C14H14Br2O2Se", "space_group": "P-1", "property": "band gap", "method": {"name": "HSE06, without phonons or spin–orbit coupling, but for the values that name the coupling", "program": "dft", "known_error": ""}, "notes": ["Coordinates of k are in the reciprocal axes of the conventional cell."], "values": {"band_gap_eV": 2.96, "gap_type": "direct", "valence_top_at": "zone-boundary point k = (0.5, 0.5, 0.5)", "conduction_bottom_at": "zone-boundary point k = (0.5, 0.5, 0.5)", "least_direct_gap_eV": 2.96, "band_gap_with_spin_orbit_eV": 2.94}, "structure": {"cell": {"a": 7.676, "b": 8.589, "c": 11.505, "alpha": 85.06, "beta": 87.19, "gamma": 75.33}, "sites": [["C", "2i", 0.0334, 0.0469, 0.3339], ["C", "2i", 0.0445, 0.6633, 0.7046], ["C", "2i", 0.0836, 0.1906, 0.3008], ["C", "2i", 0.1119, 0.763, 0.3624], ["C", "2i", 0.1459, 0.9491, 0.6346], ["C", "2i", 0.1825, 0.273, 0.9784], ["C", "2i", 0.2242, 0.6621, 0.679], ["C", "2i", 0.2361, 0.8409, 0.036], ["C", "2i", 0.2296, 0.3829, 0.8959], ["C", "2i", 0.2403, 0.1069, 0.9648], ["C", "2i", 0.2748, 0.8031, 0.6423], ["C", "2i", 0.332, 0.3267, 0.7978], ["C", "2i", 0.349, 0.0515, 0.8681], ["C", "2i", 0.3941, 0.1624, 0.7846], ["H", "2i", 0.0031, 0.5529, 0.7279], ["H", "2i", 0.009, 0.7519, 0.3032], ["H", "2i", 0.0597, 0.7571, 0.4521], ["H", "2i", 0.1037, 0.3126, 0.0559], ["H", "2i", 0.1867, 0.0581, 0.6055], ["H", "2i", 0.1765, 0.7856, 0.1109], ["H", "2i", 0.1829, 0.8149, 0.9553], ["H", "2i", 0.2235, 0.1865, 0.2788], ["H", "2i", 0.1906, 0.5105, 0.9093], ["H", "2i", 0.2315, 0.6653, 0.3526], ["H", "2i", 0.3822, 0.7941, 0.0354], ["H", "2i", 0.3981, 0.9238, 0.857], ["H", "2i", 0.4143, 0.7999, 0.6198], ["H", "2i", 0.4779, 0.1198, 0.7094], ["O", "2i", 0.1655, 0.9096, 0.3334], ["O", "2i", 0.1858, 0.0105, 0.0492], ["Se", "2i", 0.4151, 0.4684, 0.6825], ["Br", "2i", 0.2802, 0.3573, 0.5121], ["Br", "2i", 0.4129, 0.4269, 0.1639]], "relaxed_in": "r²SCAN+rVV10", "starting_structure": "a measured one from the Crystallography Open Database"}, "ground_state": {"method": "r²SCAN+rVV10", "program": "dft", "energy_above_hull_meV_per_atom": 213, "band_gap_eV": 2.32, "magnetic_order": "none"}, "notes_on_the_results": {"notes": ["The gap with spin–orbit coupling is HSE06's, less the 0.02 eV that the coupling takes from the gap in r²SCAN on this structure.", "The remaining notes are on the crystal's structure and ground state.", "Its volume ends 5% smaller than in the measured structure from which it began. The calculation leaves out thermal and zero-point expansion."]}, "run_times": {"this_property": ["HSE06 single point with band energies (66 atoms, 12 k-points, bands at 6 k-points): 79 s on 32 vCPUs (Intel Xeon).", "r²SCAN single point, 2 runs (66 atoms): 11 s (12 k-points) and 47 s (60 k-points) on 16 vCPUs (Intel Xeon).", "r²SCAN single point with band energies, 2 runs (66 atoms, 12 k-points): 27 s (bands at 95 k-points) and 38 s (bands at 24 k-points) on 16 vCPUs (Intel Xeon).", "r²SCAN+SOC single point with band energies (66 atoms, 12 k-points, with a search for the band edges over many further k-points): 47 s on 16 vCPUs (Intel Xeon).", "Together these used 87 vCPU-minutes.", "Of these, the runs added for a study of the band edges with spin–orbit coupling (methods run: r²SCAN, r²SCAN+SOC) used 45 vCPU-minutes.", "A calculation may also rest on runs that weren't added for it."]}}